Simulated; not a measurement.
{"formula": "Ca4TeSe3", "space_group": "P2/c", "property": "Bader charges", "method": {"name": "r²SCAN+rVV10, with Bader's analysis of the density", "program": "our DFT code", "known_error": "In our tests on over 100 crystals, our DFT code's and VASP's mean charges of an element differed by 0.01 e in the median, and by about 0.3 e at most, in perchlorates, where our DFT code's match a calculation with all the electrons."}, "notes": ["A Bader charge is not an oxidation state: in a salt it's usually smaller, and in an alloy it also counts how the atoms share the space.", "Our own script averages the atoms' charges, and gives any maximum of the density on a bond between two like atoms of a non-metal or metalloid to those atoms.", "The values leave out spin–orbit coupling.", "The remaining notes are on the crystal's structure and ground state.", "The gap in r²SCAN+rVV10 is typically 20 to 30% too narrow, by our tests.", "With spin–orbit coupling a gap in r²SCAN+rVV10 is usually too narrow, so it needn't be nearer the real one than the gap without."], "structure": {"cell": {"a": 7.377, "b": 8.523, "c": 7.371, "beta": 109.51}, "sites": [["Ca", "4g", 0.2521, 0.1178, 0.0077], ["Ca", "4g", 0.2634, 0.3673, 0.4978], ["Te", "2e", 0, 0.6257, 0.25], ["Se", "2e", 0, 0.1231, 0.25], ["Se", "2f", 0.5, 0.3728, 0.25], ["Se", "2f", 0.5, 0.8769, 0.25]], "relaxed_in": "r²SCAN+rVV10", "starting_structure": "a calculated one from the Alexandria database"}, "values": {"mean_charges_e": {"Ca": 1.49, "Te": -1.45, "Se": -1.51}, "mean_basin_volumes_Å3": {"Ca": 14.0, "Te": 45.5, "Se": 38.9}}, "ground_state": {"method": "r²SCAN+rVV10", "program": "our DFT code", "energy_above_hull_meV_per_atom": 20, "magnetic_order": "none"}, "run_times": {"this_property": ["Our DFT code, r²SCAN+rVV10 single point with Bader charges (16 atoms, 90 k-points): 16 s on 16 vCPUs (AMD EPYC)."]}}